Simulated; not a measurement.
{"formula": "CuGa0.25Fe0.75S2", "space_group": "I-42d", "property": "random alloy", "of": {"alloy": "CuGa1-xFexS2", "x": 0.75}, "method": {"name": "r²SCAN on a special quasirandom cell of 64 atoms, at 0 K and without the entropy of mixing; the gap is HSE06's without spin–orbit coupling, from that cell's highest filled level to its lowest empty one", "program": "The DFT code, and icet 4.0 for the arrangement", "known_error": "In our tests on 44 magnetic insulators of 3d metals, HSE06 missed the measured gap, mostly an edge of absorption, by 0.7 eV on average, and was usually too wide."}, "notes": ["Those differ slightly, which adds to the error of any difference between the runs, and can by itself fail a check.", "The gap is that of one small arrangement, whose outermost levels may lie on a few atoms, so it can differ in a larger cell.", "Without a U, r²SCAN's gap in a compound with moments on an open d shell can be several times too narrow, or missing.", "HSE06 can hold up the moments of an open d shell, and open a false gap in a compound that is really a metal, or make a real gap far too wide.", "r²SCAN can choose the wrong magnetic order for an end member, or give one to a crystal that really has none.", "The cell holds only 4 Ga atoms, so it is a rough stand-in for a random alloy.", "The distances are means over each shared site's 4 nearest atoms.", "Our list of phases has no other structure of this formula, so none was compared."], "structure": {"cell": {"a": 5.277, "c": 10.452}, "sites": [["Cu", "4a", 0, 0, 0], [{"Ga": 0.25, "Fe": 0.75}, "4b", 0, 0, 0.5], ["S", "8d", 0.2529, 0.25, 0.125]], "relaxed_in": "r²SCAN", "starting_structure": "one between the relaxed CuGaS2 and CuFeS2, both begun in the structure of CuGaS2, which is a measured one from the Crystallography Open Database"}, "values": {"band_gap_eV": 1.64, "mixing_energy_meV_per_atom": 5.1, "interaction_parameter_eV_per_shared_site": 0.109, "formation_energy_eV_per_atom": -0.577, "net_spin_moment_μB_per_atom": 0.0, "mean_sizes_of_spin_moments_in_atomic_spheres_μB": {"Fe": 3.38}, "density_g_per_cm3": 4.27, "volume_Å3_per_atom": 18.19, "volume_above_vegards_law_percent": 0.3, "mean_nearest_neighbour_distances_Å": {"Ga–S": 2.29, "Fe–S": 2.26}}, "ground_state": {"method": "r²SCAN", "program": "dft", "energy_above_hull_meV_per_atom": 5}, "notes_on_the_results": {"notes": ["The cell's spins were started in the antiferromagnetic order that was found for CuFeS2. No other start was tried, so a lower state may exist, and a real alloy's spins may be disordered. The mixing energy is taken from each end member's own lowest state, which for CuGaS2 has no moments.", "The search for the arrangement kept half of the Fe atoms on the sites of each direction of spin, as a random alloy has them on average.", "The structure is the supercell's average, in CuGaS2's symmetry, and the atoms lie up to 0.05 Å from its sites. A learned potential took the relaxation's first steps, and DFT finished it.", "The formation energy is relative to fcc Cu, ferromagnetic bcc Fe, α-Ga and orthorhombic S₈."]}, "run_times": {"this_property": ["r²SCAN single point, 14 runs (8 atoms): from 7 s (75 k-points, spin-polarised) to 46 s (245 k-points, spin-polarised) on 4 vCPUs, summing to 4.0 min.", "r²SCAN single point, 5 runs (spin-polarised): from 13 s (16 atoms, 128 k-points, light settings) to 2.6 min (64 atoms, 36 k-points) on 16 vCPUs (AMD EPYC), summing to 4.0 min.", "r²SCAN relaxation (8 atoms, 75 k-points, 4 steps): 6 s on 4 vCPUs (AMD EPYC 9R45).", "r²SCAN relaxation, 5 runs (spin-polarised): from 11 s (8 atoms, 245 k-points, 5 steps) to 2.2 min (64 atoms, 16 k-points, 4 steps) on 16 vCPUs, summing to 3.2 min.", "r²SCAN single point with band energies, 2 runs (8 atoms, 75 k-points): 4 s (bands at 3 k-points) and 11 s (bands at 61 k-points) on 4 vCPUs (AMD EPYC).", "r²SCAN single point with band energies, 4 runs (spin-polarised): from 16 s (8 atoms, 245 k-points, bands at 15 k-points) to 49 min (64 atoms, 36 k-points, bands at 7 k-points) on 16 vCPUs, summing to 66 min.", "The learned potential PET-OMat, first guess at the structure, which DFT may not use (8 atoms): 10 s on 4 vCPUs (AMD EPYC).", "r²SCAN single point (8 atoms, 75 k-points, spin-polarised): 19 s on 4 vCPUs (AMD EPYC).", "The learned potential PET-OMat, relaxations of the shaken end members, with the choice of their supercell (64 atoms): 19 s on 4 vCPUs (Intel Xeon).", "icet and the learned potential PET-OMat, search for a special quasirandom structure, and its relaxation to start DFT from, 2 runs (64 atoms): 20 to 33 s each on 4 vCPUs.", "HSE06 single point with band energies (64 atoms, 4 k-points, bands at 3 k-points, spin-polarised): 3.5 min on 32 vCPUs (Intel Xeon).", "Together these used 22 vCPU-hours.", "Its runs, timed or not, include those on its pure end members."]}}